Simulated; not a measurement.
{"formula": "ScHf5N6", "space_group": "C2/m", "property": "phonon spectrum", "method": {"name": "harmonic phonons by finite displacements in r²SCAN", "program": "The DFT code for the forces and phonopy 4.13 for the interpolation, with our own scripts for the force constants and sums", "known_error": "In our tests on crystals that r²SCAN makes metals without moments, the entropy at 298 K was typically 2% from the measured one and at worst 13% too low (13 crystals), the highest optical frequency at Γ, without any longitudinal shift, typically 4% and at worst 14% (14), and the zone's boundary wasn't tested."}, "notes": ["The force constants are from frozen waves at 6 distinct wavevectors, on a superlattice that is at least 11 Å across.", "The electrons are smeared by 0.15 eV, which weakens any anomaly that comes from the Fermi surface.", "The sums over the modes are given whether or not the crystal survives to each temperature, and leave out anharmonicity, thermal expansion and the electrons' part.", "The k-points can move a metal's low modes far: in our tests a denser mesh raised one by half in one metal, and made a large imaginary one real in another.", "An instability that the Fermi surface causes between the calculated wavevectors could be missed, as could a weak one to a uniform strain.", "The Debye temperature is that of a Debye spectrum with the same mean frequency, and can lie far from the usual one, which rests on the sound waves.", "The dispersion's lines are in the reciprocal axes of the conventional cell, and run from Γ up to the wave that doubles the primitive cell. A point with * is interpolated, which is least sure for the lowest branches, and can make a real mode imaginary.", "Wavevectors q are in the reciprocal axes of the conventional cell. After ≡ comes the shortest equivalent one.", "The values leave out spin–orbit coupling."], "structure": {"cell": {"a": 5.533, "b": 9.583, "c": 5.533, "beta": 109.45}, "sites": [["Sc", "2a", 0, 0, 0], ["Hf", "2d", 0, 0.5, 0.5], ["Hf", "4g", 0, 0.3336, 0], ["Hf", "4h", 0, 0.1644, 0.5], ["N", "4i", 0.2502, 0, 0.7518], ["N", "8j", 0.2496, 0.3332, 0.7487]], "relaxed_in": "r²SCAN", "starting_structure": "a calculated one from the Alexandria database"}, "values": {"has_imaginary_modes": false, "highest_frequency_cm-1": 539, "optical_frequencies_at_gamma_cm-1": [112, 116, 122, 129, 131, 139, 143, 145, 152, 157, 158, 166, 253, 253, 262, 477, 480, 482, 489, 490, 493, 495, 497, 498, 498, 502, 510, 511, 516, 520, 523, 524, 533], "frequencies_at_zone_boundary_cm-1": {"q = (0, 0, 1/2)": [97, 97, 108, 108, 120, 129, 134, 135, 148, 150, 151, 153, 160, 162, 164, 255, 261, 270, 479, 483, 484, 485, 489, 496, 498, 499, 501, 507, 511, 516, 520, 522, 523, 525, 527, 534], "q = (1, 0, 0) ≡ (0, 1, 0)": [97, 105, 106, 113, 116, 121, 123, 142, 147, 152, 152, 154, 154, 159, 167, 253, 266, 266, 472, 474, 488, 489, 489, 491, 497, 501, 503, 506, 511, 516, 517, 520, 522, 526, 527, 538], "q = (1/2, 1/2, 0)": [101, 108, 110, 117, 120, 128, 133, 139, 142, 143, 149, 152, 156, 160, 171, 255, 266, 269, 477, 479, 482, 484, 486, 494, 500, 504, 506, 506, 509, 514, 515, 519, 520, 529, 529, 530], "q = (1/2, 1/2, 1/2)": [108, 111, 114, 118, 120, 122, 128, 131, 144, 145, 148, 152, 154, 156, 163, 251, 262, 264, 474, 476, 479, 480, 489, 493, 494, 497, 503, 505, 506, 508, 516, 518, 520, 527, 529, 531], "q = (1, 0, 1/2) ≡ (0, 1, 1/2)": [109, 114, 115, 128, 131, 132, 134, 134, 137, 139, 147, 147, 153, 158, 172, 256, 257, 267, 474, 477, 478, 483, 488, 491, 495, 498, 502, 503, 514, 514, 517, 520, 522, 522, 526, 529]}, "dispersion_cm-1": {"(ζ, 0, 0)": {"ζ = 0": [0, 0, 0, 112, 116, 122, 129, 131, 139, 143, 145, 152, 157, 158, 166, 253, 253, 262, 477, 480, 482, 489, 490, 493, 495, 497, 498, 498, 502, 510, 511, 516, 520, 523, 524, 533], "ζ = 1/2*": [92, 101, 111, 124, 125, 128, 135, 137, 140, 146, 152, 155, 161, 161, 162, 259, 263, 267, 471, 473, 486, 490, 491, 492, 500, 502, 505, 509, 510, 514, 515, 515, 520, 525, 527, 535], "ζ = 1": [97, 105, 106, 113, 116, 121, 123, 142, 147, 152, 152, 154, 154, 159, 167, 253, 266, 266, 472, 474, 488, 489, 489, 491, 497, 501, 503, 506, 511, 516, 517, 520, 522, 526, 527, 538]}, "(0, ζ, 0)": {"ζ = 0": [0, 0, 0, 112, 116, 122, 129, 131, 139, 143, 145, 152, 157, 158, 166, 253, 253, 262, 477, 480, 482, 489, 490, 493, 495, 497, 498, 498, 502, 510, 511, 516, 520, 523, 524, 533], "ζ = 1/2*": [51, 63, 105, 114, 115, 122, 131, 133, 134, 147, 149, 151, 157, 159, 167, 254, 260, 263, 473, 477, 485, 491, 491, 494, 495, 498, 501, 502, 508, 511, 511, 513, 522, 525, 529, 538], "ζ = 1": [97, 105, 106, 113, 116, 121, 123, 142, 147, 152, 152, 154, 154, 159, 167, 253, 266, 266, 472, 474, 488, 489, 489, 491, 497, 501, 503, 506, 511, 516, 517, 520, 522, 526, 527, 538]}, "(0, 0, ζ)": {"ζ = 0": [0, 0, 0, 112, 116, 122, 129, 131, 139, 143, 145, 152, 157, 158, 166, 253, 253, 262, 477, 480, 482, 489, 490, 493, 495, 497, 498, 498, 502, 510, 511, 516, 520, 523, 524, 533], "ζ = 1/4*": [57, 57, 96, 116, 118, 120, 130, 133, 133, 149, 151, 157, 159, 159, 162, 257, 258, 261, 483, 483, 486, 487, 489, 492, 494, 496, 501, 506, 506, 510, 517, 519, 522, 524, 527, 530], "ζ = 1/2": [97, 97, 108, 108, 120, 129, 134, 135, 148, 150, 151, 153, 160, 162, 164, 255, 261, 270, 479, 483, 484, 485, 489, 496, 498, 499, 501, 507, 511, 516, 520, 522, 523, 525, 527, 534]}}, "density_of_states": {"bin_width_cm-1": 40, "percent_of_modes": [0, 1, 9, 28, 3, 0, 8, 0, 0, 0, 0, 5, 34, 10]}, "mean_frequency_cm-1": 329, "mean_frequency_by_element_cm-1": {"Sc": 264, "Hf": 140, "N": 497}, "debye_temperature_of_the_mean_frequency_K": 631, "widest_gap_cm-1": 197, "branch_groups": [{"branches": 15, "range_cm-1": [0, 172], "kinetic_energy_percent": {"Hf": 98}}, {"branches": 3, "range_cm-1": [251, 270], "kinetic_energy_percent": {"Sc": 91}}, {"branches": 18, "range_cm-1": [467, 539], "kinetic_energy_percent": {"N": 98}}], "zero_point_energy_meV_per_atom": 61.2, "vibrational_free_energy_meV_per_atom": {"50 K": 61, "100 K": 59, "200 K": 49, "298 K": 31, "600 K": -62, "1000 K": -240}, "vibrational_entropy_J_per_K_mol_atoms": {"50 K": 1.4, "100 K": 5.7, "200 K": 14.1, "298 K": 21.2, "600 K": 36.5, "1000 K": 48.7}, "isochoric_heat_capacity_J_per_K_mol_atoms": {"50 K": 3.7, "100 K": 8.9, "200 K": 15.8, "298 K": 19.7, "600 K": 23.4, "1000 K": 24.4}, "isochoric_specific_heat_at_298_K_J_per_g_K": 0.231, "mean_on_site_force_constant_N_per_m": {"Sc": 195, "Hf": 231, "N": 206}, "rms_displacement_along_one_axis_at_298_K_Å": {"Sc": 0.057, "Hf": 0.052, "N": 0.06}, "rms_displacement_along_one_axis_at_0_K_Å": {"Sc": 0.039, "Hf": 0.027, "N": 0.05}, "rms_displacement_by_axis_at_298_K_Å": {"Sc": {"a": 0.057, "b": 0.057, "c": 0.056}, "Hf": {"a": 0.053, "b": 0.052, "c": 0.052}, "N": {"a": 0.06, "b": 0.06, "c": 0.06}}}, "ground_state": {"method": "r²SCAN", "program": "dft", "energy_above_hull_meV_per_atom": 14, "magnetic_order": "none"}, "notes_on_the_results": {"notes": ["The zone's boundary is listed only where a wave doubles the cell. The softest mode there has 97% of its kinetic energy on Hf, and moves the atoms mostly along a. Hf moves furthest."]}, "run_times": {"this_property": ["r²SCAN single point, 99 runs: from 30 s (12 atoms, 672 k-points) to 9.7 min (24 atoms, 336 k-points) on 16 vCPUs, summing to 4.2 h.", "phonopy, phonon spectrum and thermal properties from given force constants (12 atoms): 2 s on 4 vCPUs (AMD EPYC).", "phonopy, phonon density of states from given force constants (12 atoms): 2 s on 4 vCPUs (AMD EPYC).", "phonopy, phonon dispersion from given force constants (12 atoms): 1 s on 4 vCPUs (AMD EPYC).", "Together these used 67 vCPU-hours."]}}